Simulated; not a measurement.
{"formula": "BaLaCl4", "space_group": "C2/c", "property": "relaxed structure and formation energy", "method": {"name": "r²SCAN+rVV10", "program": "dft"}, "notes": ["A learned potential took the relaxation's first steps, and DFT finished it. No distortion of lower symmetry was looked for, except any that an order of spins or orbitals brings, so the crystal may be unstable against one.", "The hull is built from a list of measured and predicted phases of these elements, in the same method. Most of those were relaxed by a learned potential and then loosely by DFT, which in a few left the potential's cell as it was.", "A label such as Cl1 counts that element's sites, in the structure's order.", "The formation energy is relative to bcc Ba, double hcp La and Cl₂ molecules.", "Our list of phases has no other structure of this formula, so none was compared."], "caution": "Some of these results are doubtful; see the notes after them.", "values": {"formation_energy_eV_per_atom": -2.78, "energy_above_hull_meV_per_atom": 24, "cohesive_energy_eV_per_atom": 4.73, "band_gap_eV": 0.0, "states_at_fermi_level_per_eV_per_atom": 0.08, "unenhanced_sommerfeld_coefficient_mJ_per_K2_per_mol_of_atoms": 0.19, "density_g_per_cm3": 3.92, "volume_Å3_per_atom": 29.49, "magnetic_order": "none", "dimensions_of_bonding": 3, "is_polar": false, "nearest_neighbours_Å": {"La–Cl": 2.98, "Ba–Cl": 3.14}, "neighbours": {"Ba": "8 Cl (2 at 3.14, 4 at 3.15 and 2 at 3.19 Å)", "La": "8 Cl at 2.98 to 3.01 Å and 2 La at 3.42 Å [LaCl₈ square antiprism]", "Cl1": "2 La at 3.00 and 3.01 Å and 2 Ba at 3.14 and 3.15 Å", "Cl2": "2 La at 2.98 and 2.99 Å and 2 Ba at 3.15 and 3.19 Å"}, "lowest_mixture_of_other_formulas": [{"formula": "Ba9La5Cl33", "space_group": "P-1", "share_of_atoms": 0.783, "formation_energy_eV_per_atom": -2.97, "structure_is_from": "the Materials Project"}, {"formula": "LaCl", "space_group": "P6_3/mmc", "share_of_atoms": 0.167, "formation_energy_eV_per_atom": -1.954, "structure_is_by_analogy": true}, {"formula": "BaCl2", "space_group": "Pnma", "share_of_atoms": 0.05, "formation_energy_eV_per_atom": -3.03, "structure_is_from": "the Materials Project"}], "energy_above_that_mixture_meV_per_atom": 24}, "structure": {"cell": {"a": 9.337, "b": 13.278, "c": 6.838, "beta": 123.4}, "sites": [["Ba", "4e", 0, 0.1367, 0.25], ["La", "4e", 0, 0.5044, 0.25], ["Cl", "8f", 0.1139, 0.3266, 0.5762], ["Cl", "8f", 0.2032, 0.0604, 0.7714]], "relaxed_in": "r²SCAN+rVV10", "before_relaxation": {"source": "a calculated one from the Open Quantum Materials Database", "space_group": "C2/c", "cell": {"a": 9.442, "b": 13.437, "c": 6.901, "beta": 123.77}, "sites": [["Ba", "4e", 0, 0.1369, 0.25], ["La", "4e", 0, 0.5045, 0.25], ["Cl", "8f", 0.1129, 0.3292, 0.5735], ["Cl", "8f", 0.207, 0.0589, 0.7719]]}}, "notes_on_the_results": {"notes": ["The states at the Fermi level are averaged over about 0.1 eV. Its bands overlap so little that this average may be what gives it most of them, so they and the Sommerfeld coefficient are only rough.", "Through its 8 Cl, Ba shares faces with 2 La, edges with 4 Ba and 3 La, and corners with 4 La. Through its 8 Cl, La shares faces with 2 Ba and 2 La, edges with 3 Ba, and corners with 4 Ba.", "The relaxed crystal is itself among the listed phases, one built by analogy with a form of BaLaI₄.", "No lower state came from starting with parallel spins. The first, coarse run had moments, which died in the relaxation.", "It has no gap, as the valence and conduction bands overlap, by at least 0.04 eV.", "Its bands, in r²SCAN+rVV10, touch or overlap only slightly, and that functional can close a real gap."], "on_the_method": {"known_error": "On compounds with a large volume per atom in our tests, it missed measured formation enthalpies by 0.06 eV per atom and volumes by 1.7% on average. Its competing phases and elements may have used any of our builds. Put on one zero, their energies agreed within 0.13 meV per atom in nine of ten, but about one magnetic run in fifty ended in another state."}}, "run_times": {"relaxation_and_ground_state": ["The learned potential PET-MAD, first guess at the structure, which DFT may not use (12 atoms): 17 s on 4 vCPUs (AMD EPYC).", "r²SCAN+rVV10 single point, 2 runs (12 atoms): 18 s (60 k-points, light settings) and 26 s (36 k-points, spin-polarised) on 4 vCPUs (Intel Xeon).", "r²SCAN+rVV10 single point, 3 runs (12 atoms): from 8 s (60 k-points, spin-polarised, light settings) to 32 s (288 k-points) on 16 vCPUs (Intel Xeon), summing to 50 s.", "r²SCAN+rVV10 relaxation, 2 runs (12 atoms, 120 k-points, spin-polarised, 5 steps): 28 to 29 s each on 16 vCPUs (Intel Xeon).", "r²SCAN+rVV10 single point with band energies, 2 runs (12 atoms, 120 k-points): 15 s (bands at 10 k-points) and 29 s (bands at 186 k-points) on 16 vCPUs.", "Together these used 44 vCPU-minutes."]}}